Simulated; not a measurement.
{"material": "amorphous Ge₃₆Sb₃₀Te₃₄", "family": "infrared chalcogenide glasses", "design": {"base": "Te", "second": "Ge", "second_percent": 36, "third": "Sb", "third_percent": 30, "fourth": null, "fourth_percent": 0}, "nominal_atomic_percent": {"Ge": 36.0, "Sb": 30.0, "Te": 34.0}, "method": "One cell of this glass, which learned potentials quenched from the melt and DFT then relaxed. One cell's values scatter about the glass's. The melts were cooled under a load, which was chosen to bring six trial glasses near their measured densities. So fast a quench leaves more disorder than a real glass has, and the composition may really crystallise or unmix. VASP then calculated the cells in r²SCAN+rVV10 at one k-point, without spin. A cell counts as relaxed if no force is over 0.15 eV/Å. A learned potential proposes how the ions follow a strain or a field, and directions in which it slides are pinned. That can leave one cell's modulus a fifth too high. The moduli are Voigt's averages, an upper bound. Neighbours are counted within 0.4 Å of the sum of their covalent radii but not across four-membered rings, and their means are over the atoms. The mean bond length averages each kind of bond's median. The formation energy is from the elements' crystals and molecules, whose runs had their own cutoff and k-meshes, with no correction. The electrons' responses are plain r²SCAN's. The spectrum is of independent electrons on a finer mesh, with the empty bands raised by HSE06's shift. Tauc's line is fitted where α is 100,000 to 400,000 per cm. The index is at 1550 nm, from that spectrum alone. The index leaves out the defects' absorption, below the Tauc gap or under 0.25 eV in r²SCAN. A nearly gapless cell's index can be a fifth from the others'.", "check_against_measurements": {"summary": "Against measurements on chalcogenide films and glasses, this method's mean error, and its root-mean-square error in a change, were: density 3% low and 4% (32 cases, and 1 with no value); Young's modulus 14% low and 20% (32 cases); index 7% high and 11% (18 cases); dielectric constant κ 4% high and 24% (8 cases, and 2 with no value); Tauc gap 22% low and 29% (27 cases). Over amorphous materials of all sorts, they were 1% high and 2% for 50 bond lengths, and 1% high and 13% for 53 coordination numbers. Between like materials the Tauc gap did no better than predicting no change. There were too few cases to judge dielectric constant κ. No formation energy or thermal conductivity was compared.", "properties": {"density": {"bar": "met", "least_change_taken_as_resolved": "10%"}, "Young's modulus": {"bar": "missed, with an error in a change of 20%, against a bar of 13% and 44% for predicting no change", "least_change_taken_as_resolved": "22%"}, "refractive index": {"bar": "missed, with an error in a change of 11%, against a bar of 3.5% and 22% for predicting no change", "least_change_taken_as_resolved": "13%"}, "mean bond length": {"bar": "missed, with an error in a change of 2.7% among films, against a bar of 2% and 22% for predicting no change", "least_change_taken_as_resolved": "4%"}, "mean coordination number": {"bar": "missed, with an error in a change of 13% (15% among films), against a bar of 10% and 69% for predicting no change", "least_change_taken_as_resolved": "17%"}}, "failed": {"Tauc gap, between like materials": "an error in a change of 29%, against a bar of 9% and 24% for predicting no change"}}, "atoms_in_the_cell": {"Ge": 36, "Sb": 30, "Te": 34}, "density_g_per_cm3": 5.692, "youngs_modulus_gpa": 31.433, "mean_coordination": 3.12, "mean_bond_length_angstrom": 2.707, "formation_energy_ev_per_atom": 0.082, "refractive_index": 5.297, "tauc_gap_ev": 0.382, "bulk_modulus_gpa": 23.199, "shear_modulus_gpa": 12.335, "electronic_dielectric_constant": 23.939, "hse06_gap_between_levels_at_gamma_ev": 0.582, "failures": [], "structure_from_the_learned_potential": {"cubic_cell_side_angstrom": 14.543, "positions_angstrom": {"Ge": [[4.775, 10.851, 2.699], [12.241, 7.363, 7.062], [12.618, 12.452, 7.828], [2.559, 0.374, 12.205], [10.752, 5.453, 6.576], [14.277, 13.079, 6.04], [10.265, 8.467, 3.745], [8.091, 14.038, 5.339], [12.319, 0.542, 3.298], [13.456, 0.778, 1.194], [10.109, 2.522, 1.064], [4.091, 9.444, 11.985], [14.25, 9.546, 1.24], [11.397, 12.854, 3.231], [13.04, 2.59, 6.166], [10.843, 12.014, 0.97], [14.082, 0.738, 4.952], [10.989, 11.071, 6.566], [0.843, 4.705, 10.886], [6.042, 12.705, 1.598], [11.841, 13.813, 9.824], [0.539, 11.563, 2.361], [13.399, 11.749, 4.113], [3.685, 6.959, 12.198], [0.097, 7.141, 7.46], [9.207, 1.703, 5.117], [13.646, 6.952, 13.205], [2.57, 11.284, 3.827], [11.723, 1.35, 14.045], [6.682, 4.939, 10.825], [10.838, 2.487, 3.424], [11.802, 9.733, 0.687], [9.697, 12.284, 4.853], [8.705, 10.417, 3.651], [10.895, 13.571, 13.527], [10.499, 7.726, 1.38]], "Sb": [[1.684, 1.861, 3.755], [9.256, 0.173, 9.953], [2.308, 12.419, 6.396], [6.95, 2.463, 12.246], [11.598, 8.596, 9.338], [14.472, 7.461, 2.855], [9.621, 6.79, 13.407], [12.553, 9.24, 5.003], [6.36, 2.015, 2.54], [3.963, 4.223, 5.828], [0.941, 9.547, 6.708], [3.019, 10.719, 9.926], [3.296, 8.5, 8.167], [5.814, 1.197, 9.858], [2.513, 2.006, 8.382], [5.711, 6.749, 3.322], [7.189, 3.396, 4.981], [12.239, 4.498, 4.48], [0.668, 13.454, 0.417], [7.14, 8.119, 14.17], [1.323, 14.297, 9.657], [9.895, 4.228, 9.084], [13.509, 1.328, 9.884], [6.281, 14.361, 13.741], [0.019, 3.569, 8.072], [2.824, 14.259, 2.105], [13.789, 2.317, 12.564], [3.146, 10.86, 14.011], [5.794, 14.043, 3.952], [8.378, 5.42, 3.259]], "Te": [[6.661, 9.503, 11.777], [4.688, 13.341, 11.54], [1.201, 5.306, 5.918], [8.942, 7.187, 5.659], [1.728, 5.59, 13.384], [12.726, 12.556, 11.967], [8.703, 12.957, 12.176], [5.384, 6.612, 6.149], [3.992, 1.454, 0.237], [6.338, 9.868, 4.615], [3.446, 0.524, 6.102], [12.516, 6.029, 1.106], [8.781, 6.608, 10.351], [0.661, 9.655, 13.348], [9.78, 2.479, 11.761], [11.294, 9.117, 12.727], [4.421, 6.034, 9.83], [7.405, 13.425, 7.749], [4.073, 8.835, 1.183], [3.794, 2.674, 11.436], [8.624, 0.429, 1.557], [0.647, 7.261, 10.005], [8.284, 11.133, 1.12], [5.577, 5.828, 13.645], [5.203, 10.566, 8.155], [7.195, 3.562, 8.386], [13.772, 10.524, 9.206], [8.23, 4.211, 0.426], [12.717, 4.779, 11.623], [4.004, 4.436, 3.007], [2.294, 8.694, 4.324], [0.153, 3.017, 1.561], [9.483, 10.247, 8.51], [10.81, 1.578, 7.237]]}}, "structure_relaxed_by_dft": {"cubic_cell_side_angstrom": 14.572, "positions_angstrom": {"Ge": [[4.789, 10.919, 2.702], [12.398, 7.532, 7.121], [12.59, 12.524, 7.823], [2.383, 0.087, 12.203], [10.953, 5.602, 6.555], [14.319, 13.133, 6.073], [10.284, 8.493, 3.749], [8.02, 14.085, 5.281], [12.368, 0.519, 3.319], [13.42, 0.734, 1.159], [10.163, 2.532, 1.089], [4.054, 9.413, 11.999], [14.142, 9.51, 1.202], [11.377, 12.872, 3.326], [13.095, 2.591, 6.253], [10.832, 12.003, 1.067], [14.117, 0.751, 4.99], [11.002, 11.062, 6.6], [0.901, 4.832, 10.846], [6.048, 12.726, 1.506], [11.757, 13.773, 9.905], [0.437, 11.497, 2.362], [13.411, 11.771, 4.176], [3.658, 6.922, 12.314], [0.228, 7.197, 7.53], [9.322, 1.619, 5.07], [13.709, 6.84, 13.31], [2.535, 11.329, 3.735], [11.66, 1.31, 14.037], [6.83, 4.993, 10.779], [10.939, 2.518, 3.437], [11.686, 9.686, 0.653], [9.659, 12.321, 4.953], [8.696, 10.434, 3.725], [10.882, 13.525, 13.634], [10.323, 7.632, 1.372]], "Sb": [[1.656, 1.904, 3.77], [9.118, 0.081, 10.221], [2.337, 12.449, 6.343], [6.787, 2.612, 12.385], [11.735, 8.769, 9.457], [14.376, 7.441, 2.892], [9.741, 6.757, 12.93], [12.592, 9.229, 4.911], [6.365, 2.134, 2.369], [4.651, 4.027, 5.809], [1.127, 9.547, 6.659], [2.953, 10.737, 9.948], [3.482, 8.665, 8.104], [5.732, 1.345, 9.997], [2.511, 1.973, 8.407], [5.731, 6.719, 3.153], [7.363, 3.4, 4.802], [12.391, 4.508, 4.507], [0.612, 13.393, 0.472], [7.326, 8.0, 14.043], [1.283, 14.261, 9.605], [10.121, 4.376, 8.942], [13.457, 1.253, 9.877], [6.155, 14.431, 13.769], [0.048, 3.616, 8.16], [2.701, 14.236, 2.237], [13.784, 2.161, 12.57], [3.137, 10.926, 14.015], [5.769, 14.2, 3.807], [8.465, 5.515, 3.165]], "Te": [[6.626, 9.409, 11.71], [4.663, 13.31, 11.486], [1.39, 5.297, 6.204], [9.031, 7.21, 5.72], [1.633, 5.559, 13.487], [12.746, 12.539, 12.061], [8.676, 12.822, 12.382], [5.419, 6.691, 5.971], [3.828, 1.351, 0.241], [6.324, 9.868, 4.645], [3.518, 0.46, 6.115], [12.4, 5.95, 1.133], [9.052, 6.838, 10.055], [0.693, 9.617, 13.373], [9.613, 2.448, 11.838], [11.052, 9.366, 12.676], [4.358, 5.779, 10.007], [7.34, 13.757, 7.724], [4.25, 8.925, 1.109], [3.485, 2.488, 11.582], [8.616, 0.449, 1.603], [0.643, 7.42, 10.113], [8.29, 11.121, 1.183], [5.429, 5.862, 13.962], [5.165, 10.949, 8.196], [7.335, 3.672, 8.439], [13.905, 10.724, 9.222], [8.378, 4.296, 0.417], [12.826, 4.695, 11.704], [3.975, 4.388, 3.08], [2.344, 8.664, 4.236], [0.162, 2.956, 1.552], [9.586, 10.439, 8.681], [10.842, 1.532, 7.239]]}}, "run_times": ["melt and quench on a learned NEP in LAMMPS, and an anneal on PET-MAD-S 1.6, 6 runs (100 atoms): 985 to 1,676 s each on 4 vCPUs (AMD EPYC).", "r²SCAN+rVV10 relaxation in VASP, 6 runs (100 atoms): 472 to 1,607 s each on 16 vCPUs (AMD EPYC, Intel Xeon).", "r²SCAN response to a field in VASP, with no result, 3 runs: 69 to 107 s each on 16 vCPUs (AMD EPYC, Intel Xeon).", "r²SCAN+rVV10 elastic constants in VASP, 6 runs (100 atoms): 773 to 1,196 s each on 16 vCPUs (AMD EPYC, Intel Xeon).", "HSE06 levels in VASP, 4 runs (100 atoms): 155 to 304 s each on 16 vCPUs (AMD EPYC).", "r²SCAN optical spectrum in VASP, 4 runs (100 atoms): 412 to 759 s each on 16 vCPUs (AMD EPYC, Intel Xeon).", "r²SCAN response to a field in VASP (100 atoms): 3,779 s on 16 vCPUs (AMD EPYC).", "r²SCAN+rVV10 force constants in VASP (100 atoms): 622 s on 16 vCPUs (AMD EPYC)."]}